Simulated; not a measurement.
{"formula": "SrAl2Ge2", "space_group": "P-3m1", "property": "electron–phonon coupling and superconductivity", "method": {"name": "An attempt at harmonic phonons and their coupling to the electrons by linear response in r²SCAN, without spin–orbit coupling, and then at the isotropic Eliashberg equations, with an assumed μ* of 0.13, the conventional value (arXiv:cond-mat/9604124), which we take at the phonons' root mean square energy", "program": "dft"}, "notes": ["The DFT code relaxed the crystal again in r²SCAN, where its volume is the same. Linear response gave its harmonic phonons and their coupling to the electrons, on a mesh that stands for a supercell 13 Å wide. The electrons' smearing of 0.4 eV, with which the phonons were calculated, can hide a weak charge-density wave. For the sums over the Fermi surface, the phonons and their coupling were interpolated onto a much denser mesh."], "caution": "Some of these results are doubtful; see the notes after them.", "structure": {"cell": {"a": 4.226, "c": 7.472}, "sites": [["Sr", "1a", 0, 0, 0], ["Al", "2d", "1/3", "2/3", 0.3762], ["Ge", "2d", "1/3", "2/3", 0.7265]], "relaxed_in": "r²SCAN", "starting_structure": "a calculated one from the Materials Project"}, "values": {"electron_phonon_coupling_lambda": null, "superconducting_temperature_K": null}, "ground_state": {"method": "r²SCAN", "program": "dft", "energy_above_hull_meV_per_atom": 0, "magnetic_order": "none"}, "notes_on_the_results": {"notes": ["No value is given. It is a semimetal or a poor metal, with a plasma energy of 0.7 eV in r²SCAN, whose few carriers depend too much on the functional and the mesh.", "The run's numbers follow all the same. They may be far off.", "Coupling: λ = 0.11, with 0.05 states per eV per atom at r²SCAN's Fermi level. The phonons that couple have a logarithmic mean of 16.2 meV and a root mean square of 22.5 meV, so λ⟨ω²⟩ = 54 meV². That product goes inversely as the mass of the atoms that move, so it weighs light atoms most, and compares the strength of scattering only between crystals of like masses. The highest phonon is 41.5 meV.", "Phonons under 15.9 meV give half of λ. By wavevector, the 2% of the zone that couples most strongly gives half. The three lowest of the 15 branches give 25%. By the atoms that move, Sr gives 0.03, Al gives 0.03 and Ge gives 0.05.", "Transition: the isotropic Eliashberg equations give none down to 0.1 K with an assumed repulsion of μ* = 0.13, or even 0.10.", "The coupling makes the electrons 1 + λ = 1.11 times as heavy, and with that their heat capacity over the temperature is γ = 0.70 mJ/(mol K²) per formula unit. The bands alone give a plasma energy of E = 0.7 eV and a Fermi speed of v = 0.30 × 10⁶ m/s, in the mean over directions. With no isotropic transition, no gap, penetration depth or coherence length is given.", "With an eighth of the points on the mesh for the Fermi surface, λ comes out 2% lower. The full mesh's density of states is within 3% of the converged one. The phonons' own mesh wasn't refined. At q = (0.5, 0, 0) and q = (0.5, 0, 0.5) in the reciprocal axes of the cell that is given, where a distortion would double the primitive cell, the phonons are merely interpolated, so an instability there could be missed.", "The remaining notes are on the crystal's structure and ground state.", "Learned potentials relaxed some other structures of this formula and put them higher, and DFT didn't calculate them, so one may still be lower.", "The ground state's bands, in r²SCAN, touch or overlap only slightly, and that functional can close a real gap."], "on_the_method": {"known_error": "In our tests on 39 superconductors it gave 0.3 to 5.5 times the measured transition temperature, and typically 1.3 times, on 20 its λ was typically 1.5 times the value inferred from experiment, and a few metals that hardly superconduct, or don't, got transitions of up to 12 K. Those runs had passed the checks that this one failed."}}, "run_times": {"this_property": ["r²SCAN single point, 2 runs (5 atoms): 6 s (108 k-points) and 9 s (972 k-points) on 4 vCPUs (AMD EPYC).", "r²SCAN relaxation (5 atoms, 375 k-points, 2 steps): 7 s on 4 vCPUs (AMD EPYC).", "r²SCAN DFPT electron–phonon coupling with its ground state, Boltzmann resistivity and Eliashberg equations (5 atoms, 486 k-points, 18-point q-mesh, 9,216-point fine k- and q-mesh): 14 min on 60 vCPUs (Intel Xeon).", "Together these used 14 vCPU-hours."]}}